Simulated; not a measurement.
{"material": "amorphous Al₀.₇Si₀.₃O₁.₆₅ on Si", "family": "amorphous insulators on silicon, germanium and other cubic channels", "design": {"channel": "Si", "host": "Al", "guest": "Si", "share": 0.3, "nitrogen": 0}, "what": "one cell of amorphous Al₀.₇Si₀.₃O₁.₆₅", "formula": "Al32O76Si14", "method": "Quenched from the melt with the learned potential PET-MAD, which also gave the vibrations, and relaxed with its cell in r²SCAN (our DFT code). The gap with vibrations is from one snapshot, so its difference from the gap at rest is noisy. A gap is at Γ. It passes over one filled level for every 20 anions, and up to as many empty ones that are spread over fewer than ten atoms. Our DFT code is version 0.2.0, and VASP is version 6.6.1, in our patched build r10. PET-MAD gives forces in two ways, as the gradient of its energy and by a quicker direct prediction, which needn't agree with it. This cell was quenched with the gradient, and the glasses in the method's own check against measurements with the direct forces. The optical permittivity is from r²SCAN in VASP.", "check_against_measurements": {"summary": "This method failed its check, against internal photoemission from one group on 12 channels and photoemission from seven groups on silicon. Between channels, a change in the insulator's conduction edge over the channel's valence edge was 0.68 eV off (root mean square), where 0.5 was allowed and predicting no change gives 0.70. A change of insulator was 0.69 eV off for electrons, against 0.64, and 0.87 for holes, against 0.92. Without silica, both were about twice as far off as predicting no change. Against internal photoemission, the conduction edges of insulators other than silica lay 0.5 eV too low on silicon, on average, and 0.5 eV too high on germanium. Barriers for holes were 0.7 eV too high on average, and Al₂O₃'s and HfO₂'s on silicon 0.9 to 2.3 eV too high. Nine of the alloy channels weren't compared, SiGe among them. The channel's gap, which the barrier for electrons subtracts, is unchecked, as are the density, the permittivity and the bonds.", "properties": {}}, "caveats": ["By our own rule, a cell is partly crystallised if its cations' strongest Bragg peak is over half a perfect crystal's. Glassy ones have 0.15 to 0.4 of it, and some lie between.", "The hybrid's gaps of these glasses can miss those of real films by about 2 eV either way. Silica's is 9.9 eV against a measured 8.9 (Afanas'ev and Stesmans, 2000)."], "quench_ps": 14.1, "partly_crystallised": false, "density_g_cm3": 2.536, "optical_permittivity_zz": 2.393, "gap_ev": {"r2scan": 4.45, "hse06": 5.548, "dielectric_dependent_pbe0": 7.998, "dielectric_dependent_pbe0_with_vibrations": 7.659}, "cations": {"Al": {"anions_around": 4.156, "median_bond_angstrom": 1.778}, "Si": {"anions_around": 4.0, "median_bond_angstrom": 1.618}}, "largest_force_left_ev_angstrom": 0.02, "structure_from_learned_potential": {"lattice_angstrom": [[11.776, 0.0, 0.0], [0.0, 11.776, 0.0], [0.0, 0.0, 11.776]], "sites_fractional": [["O", 0.2786, 0.4544, 0.1216], ["O", 0.2098, 0.3904, 0.5677], ["O", 0.404, 0.4753, 0.4491], ["O", 0.623, 0.4394, 0.3072], ["Al", 0.553, 0.4891, 0.4339], ["O", 0.4858, 0.6961, 0.9881], ["Al", 0.1979, 0.2407, 0.6118], ["O", 0.7769, 0.0879, 0.8501], ["Al", 0.3683, 0.22, 0.7973], ["O", 0.5667, 0.8395, 0.5008], ["O", 0.6638, 0.7916, 0.3014], ["O", 0.5753, 0.5259, 0.8071], ["Al", 0.8331, 0.7815, 0.8761], ["O", 0.2602, 0.8724, 0.0662], ["Al", 0.3591, 0.656, 0.9356], ["O", 0.2472, 0.0661, 0.9348], ["Al", 0.576, 0.3296, 0.2124], ["Al", 0.3685, 0.3948, 0.5789], ["Al", 0.1605, 0.0604, 0.8112], ["Al", 0.4289, 0.8732, 0.5357], ["Si", 0.6148, 0.7276, 0.0143], ["O", 0.0197, 0.3844, 0.4453], ["Si", 0.9545, 0.3357, 0.7246], ["Al", 0.0646, 0.0815, 0.4172], ["O", 0.9945, 0.0308, 0.1184], ["Al", 0.3221, 0.1217, 0.4663], ["Si", 0.8123, 0.3011, 0.1172], ["O", 0.1552, 0.5708, 0.4584], ["Al", 0.8626, 0.6275, 0.4489], ["O", 0.9876, 0.4676, 0.7473], ["O", 0.9393, 0.2688, 0.1369], ["Al", 0.2093, 0.2495, 0.2723], ["O", 0.7027, 0.7261, 0.9073], ["O", 0.3107, 0.7121, 0.802], ["O", 0.4186, 0.887, 0.6825], ["O", 0.2276, 0.1863, 0.7477], ["Si", 0.908, 0.5764, 0.7167], ["Al", 0.3771, 0.625, 0.4043], ["O", 0.3724, 0.9895, 0.471], ["O", 0.5354, 0.6372, 0.4053], ["O", 0.0998, 0.582, 0.2042], ["O", 0.3508, 0.2416, 0.5493], ["Si", 0.6951, 0.4688, 0.8164], ["Al", 0.184, 0.8024, 0.7759], ["O", 0.023, 0.071, 0.8579], ["O", 0.7752, 0.5209, 0.7033], ["O", 0.5003, 0.3698, 0.0998], ["O", 0.0823, 0.1709, 0.3003], ["O", 0.3793, 0.0876, 0.0976], ["O", 0.3138, 0.6245, 0.2716], ["O", 0.0613, 0.7802, 0.1153], ["Al", 0.2797, 0.1759, 0.0271], ["Si", 0.2327, 0.5723, 0.1737], ["O", 0.7488, 0.2629, 0.0072], ["O", 0.9355, 0.137, 0.4759], ["O", 0.162, 0.7132, 0.6489], ["O", 0.7137, 0.1397, 0.41], ["O", 0.6006, 0.4226, 0.5549], ["O", 0.911, 0.6804, 0.7993], ["Si", 0.4741, 0.9658, 0.78], ["Si", 0.6762, 0.136, 0.2814], ["Al", 0.3798, 0.4062, 0.0252], ["Si", 0.1697, 0.7788, 0.0318], ["O", 0.7983, 0.4774, 0.4469], ["Si", 0.7813, 0.557, 0.0497], ["O", 0.1204, 0.7816, 0.906], ["Al", 0.4396, 0.4801, 0.7807], ["O", 0.3729, 0.5389, 0.6601], ["O", 0.3218, 0.1588, 0.3164], ["O", 0.7071, 0.0266, 0.2116], ["O", 0.9132, 0.2786, 0.8362], ["O", 0.8426, 0.9237, 0.437], ["O", 0.89, 0.8807, 0.9812], ["O", 0.8335, 0.9035, 0.7803], ["O", 0.7729, 0.4947, 0.9271], ["O", 0.3454, 0.2792, 0.9432], ["Al", 0.3469, 0.9698, 0.003], ["Al", 0.0773, 0.6696, 0.5352], ["Al", 0.7702, 0.4883, 0.2973], ["Al", 0.9047, 0.9996, 0.8864], ["O", 0.4371, 0.9196, 0.9032], ["O", 0.9154, 0.8193, 0.2453], ["O", 0.1823, 0.9394, 0.7349], ["Al", 0.619, 0.9003, 0.213], ["Si", 0.6293, 0.7484, 0.424], ["O", 0.2458, 0.6578, 0.0483], ["Al", 0.0382, 0.1618, 0.1558], ["O", 0.0569, 0.9412, 0.3812], ["O", 0.4507, 0.1019, 0.7769], ["Al", 0.974, 0.6637, 0.1905], ["O", 0.6279, 0.845, 0.0784], ["O", 0.1721, 0.1334, 0.506], ["O", 0.5431, 0.1876, 0.2646], ["Al", 0.9582, 0.2761, 0.5185], ["Si", 0.148, 0.4337, 0.447], ["O", 0.7933, 0.4426, 0.1455], ["Al", 0.7431, 0.4269, 0.578], ["O", 0.666, 0.6161, 0.0911], ["O", 0.3547, 0.7292, 0.5164], ["Si", 0.7352, 0.998, 0.7454], ["O", 0.9447, 0.6047, 0.5851], ["O", 0.6919, 0.3349, 0.7901], ["O", 0.4897, 0.9545, 0.2547], ["O", 0.3725, 0.507, 0.9116], ["Al", 0.4286, 0.082, 0.239], ["O", 0.7596, 0.0577, 0.6281], ["O", 0.7253, 0.2602, 0.2211], ["O", 0.9811, 0.7402, 0.4387], ["Al", 0.804, 0.0546, 0.4897], ["O", 0.7364, 0.6896, 0.4866], ["O", 0.6123, 0.9504, 0.767], ["Al", 0.7752, 0.2382, 0.8664], ["Al", 0.9572, 0.8922, 0.1164], ["O", 0.1785, 0.2221, 0.1238], ["O", 0.4099, 0.3456, 0.7266], ["O", 0.8735, 0.5984, 0.2961], ["Si", 0.946, 0.8622, 0.3753], ["O", 0.855, 0.3303, 0.6161], ["O", 0.893, 0.6308, 0.0666], ["O", 0.0452, 0.2659, 0.6462], ["O", 0.2122, 0.3779, 0.3407], ["Al", 0.3143, 0.6742, 0.6529]]}, "structure_after_r2scan": {"lattice_angstrom": [[11.841, -0.109, -0.173], [-0.109, 11.63, -0.072], [-0.173, -0.072, 11.761]], "sites_fractional": [["O", 0.2796, 0.4517, 0.1191], ["O", 0.2073, 0.396, 0.5684], ["O", 0.4034, 0.4778, 0.4512], ["O", 0.6228, 0.4423, 0.308], ["Al", 0.5518, 0.4894, 0.4342], ["O", 0.4865, 0.7011, 0.9945], ["Al", 0.1962, 0.2443, 0.611], ["O", 0.7749, 0.0824, 0.8503], ["Al", 0.366, 0.2225, 0.7935], ["O", 0.5742, 0.8418, 0.5032], ["O", 0.6613, 0.7929, 0.3018], ["O", 0.5795, 0.5244, 0.8079], ["Al", 0.8288, 0.7758, 0.8744], ["O", 0.2647, 0.8719, 0.066], ["Al", 0.3575, 0.6599, 0.9438], ["O", 0.2421, 0.0655, 0.935], ["Al", 0.5775, 0.3313, 0.2112], ["Al", 0.3651, 0.4045, 0.5814], ["Al", 0.1577, 0.0599, 0.8079], ["Al", 0.4357, 0.8735, 0.529], ["Si", 0.618, 0.7274, 0.0152], ["O", 0.0183, 0.3808, 0.4419], ["Si", 0.9544, 0.3308, 0.7272], ["Al", 0.0629, 0.0829, 0.4149], ["O", 0.99, 0.0303, 0.111], ["Al", 0.3235, 0.1262, 0.4683], ["Si", 0.8104, 0.2993, 0.1188], ["O", 0.1496, 0.5735, 0.454], ["Al", 0.8657, 0.6254, 0.4521], ["O", 0.9881, 0.4647, 0.7524], ["O", 0.9376, 0.2698, 0.1385], ["Al", 0.2097, 0.2492, 0.2718], ["O", 0.6987, 0.7222, 0.9054], ["O", 0.3087, 0.7184, 0.814], ["O", 0.4153, 0.8645, 0.6798], ["O", 0.224, 0.1885, 0.747], ["Si", 0.9103, 0.5732, 0.7185], ["Al", 0.3778, 0.6264, 0.4046], ["O", 0.386, 0.9989, 0.4773], ["O", 0.5351, 0.6384, 0.4058], ["O", 0.1, 0.5755, 0.201], ["O", 0.3479, 0.2489, 0.5519], ["Si", 0.6965, 0.4647, 0.8144], ["Al", 0.1815, 0.8001, 0.7812], ["O", 0.0195, 0.064, 0.846], ["O", 0.777, 0.5165, 0.7031], ["O", 0.5013, 0.3705, 0.0978], ["O", 0.0827, 0.1696, 0.2975], ["O", 0.378, 0.0933, 0.0974], ["O", 0.3139, 0.6247, 0.271], ["O", 0.0653, 0.781, 0.12], ["Al", 0.2765, 0.1791, 0.0262], ["Si", 0.2317, 0.5692, 0.1724], ["O", 0.7457, 0.2565, 0.0081], ["O", 0.9358, 0.1353, 0.4738], ["O", 0.1721, 0.7182, 0.6486], ["O", 0.7136, 0.1433, 0.416], ["O", 0.602, 0.4201, 0.5524], ["O", 0.9115, 0.678, 0.8027], ["Si", 0.4667, 0.9618, 0.7759], ["Si", 0.6759, 0.1392, 0.2861], ["Al", 0.3808, 0.4082, 0.0234], ["Si", 0.169, 0.7789, 0.0341], ["O", 0.8021, 0.4724, 0.4488], ["Si", 0.7813, 0.5549, 0.0506], ["O", 0.1152, 0.7826, 0.9084], ["Al", 0.4398, 0.4911, 0.7828], ["O", 0.3794, 0.5569, 0.6624], ["O", 0.3225, 0.1593, 0.3172], ["O", 0.7081, 0.0297, 0.2161], ["O", 0.9125, 0.2737, 0.8379], ["O", 0.8426, 0.922, 0.4328], ["O", 0.8902, 0.875, 0.9784], ["O", 0.8242, 0.8961, 0.7782], ["O", 0.7747, 0.4905, 0.9277], ["O", 0.3444, 0.2791, 0.9405], ["Al", 0.3455, 0.973, 0.0011], ["Al", 0.0817, 0.6715, 0.5382], ["Al", 0.7715, 0.485, 0.2995], ["Al", 0.9027, 0.995, 0.885], ["O", 0.4355, 0.9242, 0.9019], ["O", 0.9159, 0.8144, 0.2436], ["O", 0.188, 0.9374, 0.7362], ["Al", 0.6198, 0.9019, 0.2122], ["Si", 0.632, 0.7486, 0.4242], ["O", 0.2432, 0.6567, 0.0501], ["Al", 0.0361, 0.1626, 0.1529], ["O", 0.0567, 0.9409, 0.3785], ["O", 0.4371, 0.097, 0.7637], ["Al", 0.9768, 0.6594, 0.1938], ["O", 0.6394, 0.8475, 0.078], ["O", 0.1737, 0.1331, 0.5047], ["O", 0.5442, 0.1903, 0.2662], ["Al", 0.9552, 0.2767, 0.5183], ["Si", 0.145, 0.4351, 0.4452], ["O", 0.7904, 0.4416, 0.1461], ["Al", 0.7436, 0.4217, 0.5764], ["O", 0.6679, 0.6146, 0.0897], ["O", 0.3566, 0.7355, 0.5092], ["Si", 0.7301, 0.9932, 0.7425], ["O", 0.9492, 0.6039, 0.5892], ["O", 0.6913, 0.3288, 0.7881], ["O", 0.4902, 0.9554, 0.2489], ["O", 0.3754, 0.5115, 0.9141], ["Al", 0.428, 0.0836, 0.2396], ["O", 0.7606, 0.052, 0.6271], ["O", 0.7269, 0.2627, 0.2252], ["O", 0.981, 0.7415, 0.4438], ["Al", 0.8048, 0.0524, 0.4898], ["O", 0.7393, 0.687, 0.4841], ["O", 0.6034, 0.9528, 0.7583], ["Al", 0.7746, 0.2344, 0.8674], ["Al", 0.9572, 0.8876, 0.1152], ["O", 0.1762, 0.2224, 0.122], ["O", 0.4051, 0.3543, 0.729], ["O", 0.8778, 0.5941, 0.2994], ["Si", 0.9455, 0.8603, 0.3747], ["O", 0.8539, 0.3252, 0.6168], ["O", 0.8936, 0.6297, 0.0689], ["O", 0.0445, 0.2664, 0.6464], ["O", 0.2102, 0.3794, 0.3408], ["Al", 0.3329, 0.7031, 0.6595]]}, "run_times": ["r²SCAN and HSE06 on the channel's crystal in our DFT code (8 atoms): 26 s on 16 vCPUs (Intel Xeon).", "melt and quench of the insulator on the channel with PET-MAD, 10 runs (239 atoms): 559 to 1,452 s each on 16 vCPUs (AMD EPYC, Intel Xeon).", "r²SCAN relaxation of the stack in our DFT code, 10 runs (239 atoms): 75 to 259 s each on 16 vCPUs (AMD EPYC, Intel Xeon).", "melt, quench and vibrations of the glass with PET-MAD, on its energy's gradient, 6 runs (122 atoms): 3,114 to 6,176 s each on 4 vCPUs (AMD EPYC, Intel Xeon).", "r²SCAN relaxation of the glass in our DFT code, 6 runs (122 atoms): 150 to 490 s each on 16 vCPUs (AMD EPYC, Intel Xeon).", "levels of the glass in our DFT code, once with HSE06 and twice with dielectric-dependent PBE0, 6 runs (122 atoms): 171 to 415 s each on 16 vCPUs (AMD EPYC, Intel Xeon)."]}